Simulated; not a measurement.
{"formula": "VAl3", "space_group": "I4/mmm", "property": "relaxed structure and ground state", "method": {"name": "MS2", "program": "VASP 6.6.1", "in_general": "The crystal is relaxed with density functional theory in VASP, a plane-wave PAW code, using MS2, a meta-GGA functional, with spin. DFT starts from a learned potential's guess (PET-MAD or PET-OMat) where that lies near the starting structure, and from the starting structure too where the guess goes far. A few collinear magnetic orders are tried wherever a moment survives, and the relaxation keeps the starting symmetry unless such an order lowers it. All this is at 0 K, for perfectly ordered crystals, without zero-point energy, spin–orbit coupling, a Hubbard U or long-range dispersion forces. VASP gives the energies, forces and stresses, and our own optimiser moves the atoms and the cell, with the stress corrected for the finite cutoff. In our tests, runs on one structure settled in states up to 0.17 eV per atom apart, and volumes were up to 8% too small."}, "structure": {"cell": {"a": 3.745, "c": 8.259}, "sites": [["V", "2a", 0, 0, 0], ["Al", "2b", 0, 0, 0.5], ["Al", "4d", 0, 0.5, 0.25]], "relaxed_in": "MS2", "starting_structure": "a calculated one from the Materials Project", "before_relaxation": {"space_group": "I4/mmm", "cell": {"a": 3.741, "c": 8.238}, "sites": [["V", "2a", 0, 0, 0], ["Al", "2b", 0, 0, 0.5], ["Al", "4d", 0, 0.5, 0.25]]}}, "values": {"volume_Å3_per_atom": 14.48, "density_g_per_cm3": 3.78, "formation_energy_eV_per_atom": -0.298, "band_gap_eV": 0.0, "magnetic_order": "none"}, "notes_on_the_results": {"notes": ["Relaxed VAl₃: space group I4/mmm, 4 atoms in the primitive cell, 14.48 Å³ per atom, 3.78 g/cm³", "Neighbours: V has 12 Al (4 at 2.65 and 8 at 2.79 Å) [cuboctahedron]. Al1 has 4 V at 2.65 Å and 8 Al at 2.79 Å [cuboctahedron]. Al2 has 8 Al (4 at 2.65 and 4 at 2.79 Å) and 4 V at 2.79 Å [cuboctahedron]. The shortest V–V distance is 3.74 Å.", "Formation energy: −0.298 eV per atom, from bcc V (space group Im-3m) and fcc Al (space group Fm-3m).", "Magnetism: no moments. No lower state came from starting with parallel spins.", "Band gap (MS2): none, as the valence and conduction bands overlap, by at least 0.05 eV. The density of states at the Fermi level, averaged over about 0.1 eV, is 0.15 per eV per atom."]}, "run_times": {"this_calculation": ["VASP, MS2 single point, 4 runs (4 atoms, light settings): from 54 s (75 k-points, spin-polarised) to 2.9 min (400 k-points, spin-polarised) on 4 vCPUs, summing to 6.8 min.", "The learned potential PET-OMat, finite-difference Hessian to precondition DFT's relaxation, 3 runs (4 atoms): 12 to 13 s each on 4 vCPUs (AMD EPYC), summing to 38 s.", "VASP, MS2 relaxation, 2 runs (4 atoms, 3 steps): 3.3 min (144 k-points) and 3.4 min (400 k-points) on 4 vCPUs (AMD EPYC).", "VASP, MS2 relaxation (4 atoms, 2,025 k-points, 3 steps): 5.4 min on 16 vCPUs (AMD EPYC).", "VASP, MS2 single point with band energies (4 atoms, 864 k-points, bands at 776 k-points): 13 min on 4 vCPUs (AMD EPYC).", "Together these used 3.3 vCPU-hours."]}}